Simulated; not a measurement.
{"series": "Ge on Si in 4H-SiC", "what_changes": "the dopant's concentration, and with it the shape of its ordered array", "about": "These values are gathered from the members' own records, and the series may have further members that aren't given here. A pair of members is compared in the methods that have both. The methods disagree on it if two put it in opposite orders, each by more than any stated margin, and it's otherwise too close to tell if one is within that margin. Signs are counted likewise. A percentage is null where the mean size is within the margin. Agreement between methods doesn't show that they're right.", "quantities": [{"quantity": "free electrons for each dopant, with holes negative", "methods_and_checks": ["Plane-wave PAW calculations in VASP 6.6.1 (our patched build) of ordered supercells with the undoped lattice, on r²SCAN's structures (with rVV10 in a layered host), with no spin–orbit coupling. Our own script unfolds their bands onto the host's."], "members": [{"member": "0.781% of the Si sites (3.8×10²⁰ cm⁻³)", "note": "It takes the site Si 2b, beside 4 C (hexagonal). Another site or form lies close, and the other methods might prefer it.", "r²SCAN": 0.0, "TASK": 0.0, "LAK": 0.0}, {"member": "1.56% of the Si sites (7.6×10²⁰ cm⁻³)", "note": "It takes the site Si 2b, beside 4 C (hexagonal). Another site or form lies close, and the other methods might prefer it.", "HSE06": 0.0, "r²SCAN": 0.0, "TASK": 0.0, "LAK": 0.0}, {"member": "2.08% of the Si sites (1.0×10²¹ cm⁻³)", "note": "It takes the site Si 2b, beside 4 C (hexagonal). Another site or form lies close, and the other methods might prefer it.", "HSE06": 0.0, "r²SCAN": 0.0, "TASK": 0.0, "LAK": 0.0}, {"member": "2.78% of the Si sites (1.3×10²¹ cm⁻³)", "note": "It takes the site Si 2b, beside 4 C (hexagonal). Another site or form lies close, and the other methods might prefer it.", "HSE06": 0.0, "r²SCAN": 0.0, "TASK": 0.0, "LAK": 0.0}, {"member": "6.25% of the Si sites (3.0×10²¹ cm⁻³)", "note": "It takes the site Si 2b, beside 4 C (hexagonal). Another site or form lies close, and the other methods might prefer it. In HSE06, r²SCAN, TASK and LAK other states lie between the host's edges, so the cell's own gap is narrower.", "HSE06": 0.0, "r²SCAN": 0.0, "TASK": 0.0, "LAK": 0.0}], "agreement": {"margin": 0.15, "all methods": {"on_each_member's_sign": {"agree": 0, "disagree": 0, "too_close_to_tell": 5}, "on_each_pair's_order": {"agree": 0, "disagree": 0, "too_close_to_tell": 10}}, "TASK against r²SCAN": {"on_each_member's_sign": {"agree": 0, "disagree": 0, "too_close_to_tell": 5}, "on_each_pair's_order": {"agree": 0, "disagree": 0, "too_close_to_tell": 10}, "mean_difference": 0.0, "mean_absolute_difference_as_percent_of_the_mean_size": null, "mean_absolute_difference_in_changes_between_members_as_percent_of_their_mean_size": null}, "LAK against r²SCAN": {"on_each_member's_sign": {"agree": 0, "disagree": 0, "too_close_to_tell": 5}, "on_each_pair's_order": {"agree": 0, "disagree": 0, "too_close_to_tell": 10}, "mean_difference": 0.0, "mean_absolute_difference_as_percent_of_the_mean_size": null, "mean_absolute_difference_in_changes_between_members_as_percent_of_their_mean_size": null}, "HSE06 against r²SCAN": {"on_each_member's_sign": {"agree": 0, "disagree": 0, "too_close_to_tell": 4}, "on_each_pair's_order": {"agree": 0, "disagree": 0, "too_close_to_tell": 6}, "mean_difference": 0.0, "mean_absolute_difference_as_percent_of_the_mean_size": null, "mean_absolute_difference_in_changes_between_members_as_percent_of_their_mean_size": null}}}, {"quantity": "the gap between the cell's own filled and empty bands, at the undoped lattice, in eV", "methods_and_checks": ["Plane-wave PAW calculations in VASP 6.6.1 (our patched build) of ordered supercells with the undoped lattice, on r²SCAN's structures (with rVV10 in a layered host), with no spin–orbit coupling. Our own script unfolds their bands onto the host's. It's over the k-points that were run, and counts the dopant's own bands. It's negative where they overlap, and isn't given where the carriers are clearly free or a band is partly filled."], "members": [{"member": "0.781% of the Si sites (3.8×10²⁰ cm⁻³)", "note": "It takes the site Si 2b, beside 4 C (hexagonal). Another site or form lies close, and the other methods might prefer it.", "r²SCAN": 2.604, "TASK": 2.954, "LAK": 3.007}, {"member": "1.56% of the Si sites (7.6×10²⁰ cm⁻³)", "note": "It takes the site Si 2b, beside 4 C (hexagonal). Another site or form lies close, and the other methods might prefer it.", "HSE06": 3.135, "r²SCAN": 2.604, "TASK": 2.955, "LAK": 3.006}, {"member": "2.08% of the Si sites (1.0×10²¹ cm⁻³)", "note": "It takes the site Si 2b, beside 4 C (hexagonal). Another site or form lies close, and the other methods might prefer it.", "HSE06": 3.135, "r²SCAN": 2.604, "TASK": 2.955, "LAK": 3.005}, {"member": "2.78% of the Si sites (1.3×10²¹ cm⁻³)", "note": "It takes the site Si 2b, beside 4 C (hexagonal). Another site or form lies close, and the other methods might prefer it.", "HSE06": 3.144, "r²SCAN": 2.613, "TASK": 2.964, "LAK": 3.015}, {"member": "6.25% of the Si sites (3.0×10²¹ cm⁻³)", "note": "It takes the site Si 2b, beside 4 C (hexagonal). Another site or form lies close, and the other methods might prefer it. In HSE06, r²SCAN, TASK and LAK other states lie between the host's edges, so the cell's own gap is narrower.", "HSE06": 3.101, "r²SCAN": 2.572, "TASK": 2.928, "LAK": 2.968}], "agreement": {"margin": 0.01, "all methods": {"on_each_member's_sign": {"agree": 5, "disagree": 0}, "on_each_pair's_order": {"agree": 4, "disagree": 0, "too_close_to_tell": 6}}, "TASK against r²SCAN": {"on_each_member's_sign": {"agree": 5, "disagree": 0}, "on_each_pair's_order": {"agree": 4, "disagree": 0, "too_close_to_tell": 6}, "mean_difference": 0.352, "mean_absolute_difference_as_percent_of_the_mean_size": 13.5, "mean_absolute_difference_in_changes_between_members_as_percent_of_their_mean_size": 14.6}, "LAK against r²SCAN": {"on_each_member's_sign": {"agree": 5, "disagree": 0}, "on_each_pair's_order": {"agree": 4, "disagree": 0, "too_close_to_tell": 6}, "mean_difference": 0.401, "mean_absolute_difference_as_percent_of_the_mean_size": 15.4, "mean_absolute_difference_in_changes_between_members_as_percent_of_their_mean_size": 18.3}, "HSE06 against r²SCAN": {"on_each_member's_sign": {"agree": 4, "disagree": 0}, "on_each_pair's_order": {"agree": 3, "disagree": 0, "too_close_to_tell": 3}, "mean_difference": 0.53, "mean_absolute_difference_as_percent_of_the_mean_size": 20.4, "mean_absolute_difference_in_changes_between_members_as_percent_of_their_mean_size": 4.9}}}, {"quantity": "the change in the gap between the host's band edges, at the undoped lattice, in eV", "methods_and_checks": ["Plane-wave PAW calculations in VASP 6.6.1 (our patched build) of ordered supercells with the undoped lattice, on r²SCAN's structures (with rVV10 in a layered host), with no spin–orbit coupling. Our own script unfolds their bands onto the host's. None of these functionals has the carriers' dynamical screening, which narrows a real doped crystal's gap, and only the hybrid has part of their exchange. The gap's narrowing by carriers missed our check: for Si in β-Ga₂O₃ and Zn in GaAs, HSE06 gave only about 12% of that inferred from measurements, and the meta-GGAs about 5%. For 11 isovalent dopants in tetrahedral hosts and In₂O₃, HSE06's change of gap, with the lattice free, always had the measured sign, and a median error of 0.02 eV, or 18% (15 to 34% in the meta-GGAs). It missed our check on the differences between one host's dopants. The array's shape matters. For 147 dopants in two shapes of cell, scaled to one concentration, r²SCAN's change of gap differed by a median of 0.012 eV (28% of it), and for one in ten by over 0.04 eV, or more than its own size. The edges are the host's own, at Γ and at M, and each is the mean of any states that the dopant splits, at one k-point of the cell. Its own states, a split-off one or another valley may lie further into the gap."], "members": [{"member": "0.781% of the Si sites (3.8×10²⁰ cm⁻³)", "note": "It takes the site Si 2b, beside 4 C (hexagonal). Another site or form lies close, and the other methods might prefer it.", "r²SCAN": 0.003, "TASK": 0.003, "LAK": 0.003}, {"member": "1.56% of the Si sites (7.6×10²⁰ cm⁻³)", "note": "It takes the site Si 2b, beside 4 C (hexagonal). Another site or form lies close, and the other methods might prefer it.", "HSE06": 0.006, "r²SCAN": 0.006, "TASK": 0.007, "LAK": 0.006}, {"member": "2.08% of the Si sites (1.0×10²¹ cm⁻³)", "note": "It takes the site Si 2b, beside 4 C (hexagonal). Another site or form lies close, and the other methods might prefer it.", "HSE06": 0.012, "r²SCAN": 0.012, "TASK": 0.012, "LAK": 0.011}, {"member": "2.78% of the Si sites (1.3×10²¹ cm⁻³)", "note": "It takes the site Si 2b, beside 4 C (hexagonal). Another site or form lies close, and the other methods might prefer it.", "HSE06": 0.013, "r²SCAN": 0.013, "TASK": 0.013, "LAK": 0.012}, {"member": "6.25% of the Si sites (3.0×10²¹ cm⁻³)", "note": "It takes the site Si 2b, beside 4 C (hexagonal). Another site or form lies close, and the other methods might prefer it. In HSE06, r²SCAN, TASK and LAK other states lie between the host's edges, so the cell's own gap is narrower.", "HSE06": 0.035, "r²SCAN": 0.035, "TASK": 0.036, "LAK": 0.03}], "agreement": {"margin": 0.01, "all methods": {"on_each_member's_sign": {"agree": 3, "disagree": 0, "too_close_to_tell": 2}, "on_each_pair's_order": {"agree": 4, "disagree": 0, "too_close_to_tell": 6}}, "TASK against r²SCAN": {"on_each_member's_sign": {"agree": 3, "disagree": 0, "too_close_to_tell": 2}, "on_each_pair's_order": {"agree": 4, "disagree": 0, "too_close_to_tell": 6}, "mean_difference": 0.0004, "mean_absolute_difference_as_percent_of_the_mean_size": 2.9, "mean_absolute_difference_in_changes_between_members_as_percent_of_their_mean_size": 4.2}, "LAK against r²SCAN": {"on_each_member's_sign": {"agree": 3, "disagree": 0, "too_close_to_tell": 2}, "on_each_pair's_order": {"agree": 4, "disagree": 0, "too_close_to_tell": 6}, "mean_difference": -0.0014, "mean_absolute_difference_as_percent_of_the_mean_size": 10.1, "mean_absolute_difference_in_changes_between_members_as_percent_of_their_mean_size": 15.5}, "HSE06 against r²SCAN": {"on_each_member's_sign": {"agree": 3, "disagree": 0, "too_close_to_tell": 1}, "on_each_pair's_order": {"agree": 3, "disagree": 0, "too_close_to_tell": 3}, "mean_difference": 0.0, "mean_absolute_difference_as_percent_of_the_mean_size": 0.0, "mean_absolute_difference_in_changes_between_members_as_percent_of_their_mean_size": 0.0}}}, {"quantity": "the change in the gap once the lattice is free, in eV", "methods_and_checks": ["Plane-wave PAW calculations in VASP 6.6.1 (our patched build) of ordered supercells with the undoped lattice, on r²SCAN's structures (with rVV10 in a layered host), with no spin–orbit coupling. Our own script unfolds their bands onto the host's. None of these functionals has the carriers' dynamical screening, which narrows a real doped crystal's gap, and only the hybrid has part of their exchange. The gap's narrowing by carriers missed our check: for Si in β-Ga₂O₃ and Zn in GaAs, HSE06 gave only about 12% of that inferred from measurements, and the meta-GGAs about 5%. For 11 isovalent dopants in tetrahedral hosts and In₂O₃, HSE06's change of gap, with the lattice free, always had the measured sign, and a median error of 0.02 eV, or 18% (15 to 34% in the meta-GGAs). It missed our check on the differences between one host's dopants. The array's shape matters. For 147 dopants in two shapes of cell, scaled to one concentration, r²SCAN's change of gap differed by a median of 0.012 eV (28% of it), and for one in ten by over 0.04 eV, or more than its own size. The edges are the host's own, at Γ and at M, and each is the mean of any states that the dopant splits, at one k-point of the cell. Its own states, a split-off one or another valley may lie further into the gap. To that is added the undoped host's change of gap, in r²SCAN, under the strain that would free the doped cell."], "members": [{"member": "0.781% of the Si sites (3.8×10²⁰ cm⁻³)", "note": "It takes the site Si 2b, beside 4 C (hexagonal). Another site or form lies close, and the other methods might prefer it.", "r²SCAN": 0.003, "TASK": 0.003, "LAK": 0.002}, {"member": "1.56% of the Si sites (7.6×10²⁰ cm⁻³)", "note": "It takes the site Si 2b, beside 4 C (hexagonal). Another site or form lies close, and the other methods might prefer it.", "HSE06": 0.005, "r²SCAN": 0.005, "TASK": 0.006, "LAK": 0.005}, {"member": "2.08% of the Si sites (1.0×10²¹ cm⁻³)", "note": "It takes the site Si 2b, beside 4 C (hexagonal). Another site or form lies close, and the other methods might prefer it.", "HSE06": 0.011, "r²SCAN": 0.011, "TASK": 0.011, "LAK": 0.01}, {"member": "2.78% of the Si sites (1.3×10²¹ cm⁻³)", "note": "It takes the site Si 2b, beside 4 C (hexagonal). Another site or form lies close, and the other methods might prefer it.", "HSE06": 0.011, "r²SCAN": 0.011, "TASK": 0.011, "LAK": 0.01}, {"member": "6.25% of the Si sites (3.0×10²¹ cm⁻³)", "note": "It takes the site Si 2b, beside 4 C (hexagonal). Another site or form lies close, and the other methods might prefer it. In HSE06, r²SCAN, TASK and LAK other states lie between the host's edges, so the cell's own gap is narrower.", "HSE06": 0.03, "r²SCAN": 0.031, "TASK": 0.032, "LAK": 0.026}], "agreement": {"margin": 0.01, "all methods": {"on_each_member's_sign": {"agree": 1, "disagree": 0, "too_close_to_tell": 4}, "on_each_pair's_order": {"agree": 4, "disagree": 0, "too_close_to_tell": 6}}, "TASK against r²SCAN": {"on_each_member's_sign": {"agree": 3, "disagree": 0, "too_close_to_tell": 2}, "on_each_pair's_order": {"agree": 4, "disagree": 0, "too_close_to_tell": 6}, "mean_difference": 0.0004, "mean_absolute_difference_as_percent_of_the_mean_size": 3.3, "mean_absolute_difference_in_changes_between_members_as_percent_of_their_mean_size": 4.8}, "LAK against r²SCAN": {"on_each_member's_sign": {"agree": 1, "disagree": 0, "too_close_to_tell": 4}, "on_each_pair's_order": {"agree": 4, "disagree": 0, "too_close_to_tell": 6}, "mean_difference": -0.0016, "mean_absolute_difference_as_percent_of_the_mean_size": 13.1, "mean_absolute_difference_in_changes_between_members_as_percent_of_their_mean_size": 16.1}, "HSE06 against r²SCAN": {"on_each_member's_sign": {"agree": 3, "disagree": 0, "too_close_to_tell": 1}, "on_each_pair's_order": {"agree": 3, "disagree": 0, "too_close_to_tell": 3}, "mean_difference": -0.00025, "mean_absolute_difference_as_percent_of_the_mean_size": 1.7, "mean_absolute_difference_in_changes_between_members_as_percent_of_their_mean_size": 3.8}}}, {"quantity": "the lattice's mean linear strain over the dopants' density, in Å³", "methods_and_checks": ["r²SCAN in VASP 6.6.1 (our patched build): the stress of an ordered supercell, relaxed at the undoped lattice, over the host's stiffness. Against measured lattices, for 17 dopants in Si, Ge, diamond, GaAs, GaSb and two oxides, the median error in the strain over the dopants' density was 0.25 Å³, or 9%, with every sign right, which passed our check. In those oxides, Nb's in SrTiO₃ was 1% too large, and Sn's in In₂O₃ 37% too small. It has no layered host."], "members": [{"member": "0.781% of the Si sites (3.8×10²⁰ cm⁻³)", "note": "It takes the site Si 2b, beside 4 C (hexagonal). Another site or form lies close, and the other methods might prefer it.", "r²SCAN": 1.02}, {"member": "1.56% of the Si sites (7.6×10²⁰ cm⁻³)", "note": "It takes the site Si 2b, beside 4 C (hexagonal). Another site or form lies close, and the other methods might prefer it.", "r²SCAN": 1.02}, {"member": "2.08% of the Si sites (1.0×10²¹ cm⁻³)", "note": "It takes the site Si 2b, beside 4 C (hexagonal). Another site or form lies close, and the other methods might prefer it.", "r²SCAN": 1.02}, {"member": "2.78% of the Si sites (1.3×10²¹ cm⁻³)", "note": "It takes the site Si 2b, beside 4 C (hexagonal). Another site or form lies close, and the other methods might prefer it.", "r²SCAN": 1.02}, {"member": "6.25% of the Si sites (3.0×10²¹ cm⁻³)", "note": "It takes the site Si 2b, beside 4 C (hexagonal). Another site or form lies close, and the other methods might prefer it. In HSE06, r²SCAN, TASK and LAK other states lie between the host's edges, so the cell's own gap is narrower.", "r²SCAN": 1.03}]}]}